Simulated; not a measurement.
{"property": "binding energies and charge levels of a defect pair", "host": "zircon, ZrSiO₄", "formula": "ZrSiO4", "space_group": "I4_1/amd", "defect": "La on a site of Zr next to an interstitial H", "symbol": "La_Zr–H_i", "method": "The defects' values and the gaps are calculated by DFT, and not measured. The main ones are the hybrid HSE06's, with PBE0's and r²SCAN's beside them where those were obtained. The program is the DFT code, a plane-wave PAW code, at 420 eV, with one mean-value k-point in each supercell. In every functional the cell is held at r²SCAN's lattice, and the host's sites and the distances between them are r²SCAN's. At each charge r²SCAN relaxed many starts in the small cell (sites, bonds made or broken, spins and random moves), and the best of those in the main cell. HSE06 then relaxed the best few at the charges that might be stable, with further starts where a carrier might settle on one atom. PBE0, whose gap is wider, relaxed HSE06's lowest states again. Charged cells have Kumagai and Oba's correction (Phys. Rev. B 89, 195205), by our own code, with the static permittivity. Band edges are the perfect crystal's in the same functional, a hybrid's from a coarse mesh plus r²SCAN's change to a fine one, and they aren't shifted to the measured gap. As a check of the size, r²SCAN's lowest structures were relaxed again in the large cell. There is no spin–orbit coupling, dispersion term or vibrational energy. Each run's spin is collinear and fixed. Open shells with no net spin were tried only on dangling bonds in a covalent crystal, or where some moments had turned over by themselves. Holes on separate anions were mostly tried only with parallel spins, so their net spin is undecided.", "known_error": "Against 60 measured levels of pairs, most of them in Si and none a deep one in an oxide, this method's HSE06 missed by 0.09 eV on average and by at most 0.42, so close levels or spins may be in the wrong order, and 14 of the 60 came out metastable or at or beyond a band's edge. Against 18 measured binding energies HSE06 missed by 0.21 eV on average and by at most 0.74, nearly always binding too strongly. Other functionals' values weren't checked against measurements. Levels in wide-gap oxides and nitrides are probably less sure, since they move with the share of exact exchange. The large cell moved about 95% of r²SCAN's levels and bindings by 0.09 eV or less, though it tends to move a layered host's further. Searching 61 defects again, with three times the random moves, found a lower state in HSE06 for 5 of them, by 0.2 to 0.5 eV, and at 7 of 183 stable charges.", "definitions": "The two parts are nearest neighbours of their kinds of site, and an interstitial lies beside its partner or on an atom beside it. A binding energy is the separate parts' energy less the pair's, so it's positive where they attract. At a fixed charge the parts share it in the cheapest way that their counted states allow, which may leave a hole (h⁺) or an electron (e⁻) to the crystal. At a given Fermi level each has its own stable charge, and electrons come and go at that level. A neutral defect is the lowest of its neutral state and its charged ones with their carriers given to the crystal, at the band's edge or self-trapped. Each charge has the lowest sites, shape and spin that were found for it, so a level may join states on unlike sites. Levels are thermodynamic. Stable charges, structures and unlabelled values are HSE06's. A level at or just beyond an edge is of a localised state, and may lie inside the real gap, above all where HSE06's is too narrow. Another functional's values are for the same charges, from its own valence band, and may lie outside its own gap. They're left out where no such state was obtained in it, or its lowest isn't counted. A state isn't counted if a carrier has over 30% of its weight spread on the far half of the atoms, so shallow, hydrogen-like levels are missing, and such a donor or acceptor shows as charged across the gap. Nor is one in which the host breaks down at an extreme charge, by joining its anions with more holes than the parts bring or by further atoms leaving their sites, though most that have a milder charge's shape do count, as do most pairs with v_O at +2. Such states weren't searched in full. A state's energy is its cell's less the perfect cell's, with its electrons exchanged at the valence band's top and no reservoir for its atoms. Its nearest atoms are in Å from its middle. An atom's moment is the spin in its share of the cell, which can be a neighbour's dangling bond's. A small v is a vacancy.", "notes_with_values_in_HSE06_unless_they_name_another_method": ["Some of these results are doubtful; see the notes after them."], "band_gap_eV": {"HSE06": 6.45, "PBE0": 7.23, "r2SCAN": 5.24}, "binding_energies": {"at_fixed_charge": [{"reaction": "La_Zr(+1) + H_i(+1) → La_Zr–H_i(+2)", "binding_eV": {"HSE06": 0.12, "PBE0": 0.21}}, {"reaction": "La_Zr(-1) + H_i(+1) → La_Zr–H_i(0)", "binding_eV": {"HSE06": 0.48, "PBE0": 0.48, "r2SCAN": 0.48, "r2SCAN_in_the_large_cell": 0.48}}, {"reaction": "La_Zr(-1) + H_i(-1) → La_Zr–H_i(-2)", "binding_eV": {"HSE06": -0.04, "PBE0": -0.03, "r2SCAN": -0.02, "r2SCAN_in_the_large_cell": -0.03}}], "by_fermi_level_in_HSE06": [{"fermi_level": "the valence band's top", "reaction": "La_Zr(+1) + H_i(+1) → La_Zr–H_i(+2)", "binding_eV": {"HSE06": 0.12}}, {"fermi_level": "mid-gap", "reaction": "La_Zr(-1) + H_i(+1) → La_Zr–H_i(0)", "binding_eV": {"HSE06": 0.48}}, {"fermi_level": "the host's own trapped electron's", "reaction": "La_Zr(-1) + H_i(-1) → La_Zr–H_i(-2)", "binding_eV": {"HSE06": -0.04}}], "between_neutral_defects_in_HSE06": {"binding_eV": {"HSE06": 5.81}, "with_their_carriers_in_the_crystal": []}}, "stable_charges_in_HSE06": [2, 0, -2], "charge_transition_levels": [{"transition": "(+2/0)", "above_valence_band_eV": {"HSE06": 0.14, "PBE0": 0.55}, "below_conduction_band_in_HSE06_eV": 6.32}, {"transition": "(0/-2)", "above_valence_band_eV": {"HSE06": 4.98, "PBE0": 5.37, "r2SCAN": 4.1, "r2SCAN_in_the_large_cell": 4.1}, "below_conduction_band_in_HSE06_eV": 1.47}], "levels_of_metastable_charges_between": [{"transition": "(+2/+1)", "above_valence_band_eV": {"HSE06": 0.18}, "below_conduction_band_in_HSE06_eV": 6.27}, {"transition": "(+1/0)", "above_valence_band_eV": {"HSE06": 0.09}, "below_conduction_band_in_HSE06_eV": 6.36}, {"transition": "(0/-1)", "above_valence_band_eV": {"HSE06": 6.01, "r2SCAN": 5.22}, "below_conduction_band_in_HSE06_eV": 0.45}, {"transition": "(-1/-2)", "above_valence_band_eV": {"HSE06": 3.95, "r2SCAN": 2.98}, "below_conduction_band_in_HSE06_eV": 2.5}], "parts_alone": {"La_Zr": {"stable_charges_in_HSE06": [1, 0, -1], "charge_transition_levels": [{"transition": "(+1/0)", "above_valence_band_eV": {"HSE06": 0.15, "PBE0": 0.52, "r2SCAN": -0.11}, "below_conduction_band_in_HSE06_eV": 6.31}, {"transition": "(0/-1)", "above_valence_band_eV": {"HSE06": 0.48, "PBE0": 0.86, "r2SCAN": 0.1}, "below_conduction_band_in_HSE06_eV": 5.97}]}, "H_i": {"stable_charges_in_HSE06": [1, -1], "charge_transition_levels": [{"transition": "(+1/-1)", "above_valence_band_eV": {"HSE06": 4.72, "PBE0": 5.12, "r2SCAN": 3.85, "r2SCAN_in_the_large_cell": 3.85}, "below_conduction_band_in_HSE06_eV": 1.73}], "levels_of_metastable_charges_between": [{"transition": "(+1/0)", "above_valence_band_eV": {"HSE06": 5.81, "r2SCAN": 5.03}, "below_conduction_band_in_HSE06_eV": 0.64}, {"transition": "(0/-1)", "above_valence_band_eV": {"HSE06": 3.63, "r2SCAN": 2.67}, "below_conduction_band_in_HSE06_eV": 2.82}]}}, "states": [{"method": "HSE06", "charge": 2, "stable_for_fermi_levels_eV": [0.0, 0.14], "net_spin_μB": 2, "structure": "One La lies on an 8-fold site of Zr, with 8 O at 2.33 to 2.49 Å and 1 H at 2.67 Å. One H lies between the sites, with 1 O at 0.98 Å. Those two atoms are 2.67 Å apart. Its largest moments, in μB, are 0.64 on O, 0.52 on O, 0.40 on O and 0.18 on O.", "energy_eV": {"HSE06": -2082.946}, "of_which_Kumagai_Oba_correction_eV": 0.567, "nearest_atoms": ["La -1.09 0.69 0.33", "H 1.09 -0.69 -0.33", "O 1.29 0.27 -0.22", "O 1.20 -2.56 -0.73", "Si 2.58 0.58 -1.25", "O -0.91 -1.60 0.72", "O 2.43 -1.48 1.43", "O -3.44 0.58 0.01", "O -2.20 0.66 2.46", "O -0.89 3.07 0.66", "O -0.93 1.88 -1.78", "O -0.95 -0.66 -1.72", "O 2.55 -0.62 -2.31", "O 0.36 0.64 2.35", "Si 2.42 -2.70 0.34", "Zr 2.45 0.60 1.91", "O 3.67 0.66 -0.08", "O -0.93 5.36 1.05", "O -5.80 0.86 -0.49", "O -7.50 1.78 -1.61"], "next_state_found": {"method": "HSE06", "higher_by_eV": {"HSE06": 0.18}, "net_spin_μB": 2, "structure": "One La lies on an 8-fold site of Zr, with 8 O at 2.34 to 2.50 Å and 1 H at 2.65 Å. One H lies between the sites, with 1 O at 0.99 Å. Those two atoms are 2.65 Å apart. Its largest moments, in μB, are 0.56 on O, 0.48 on O, 0.42 on O and 0.35 on O."}}, {"method": "HSE06", "charge": 1, "stable_for_fermi_levels_eV": null, "net_spin_μB": 1, "structure": "One La lies on an 8-fold site of Zr, with 8 O at 2.29 to 2.58 Å. One H lies between the sites, with 1 O at 0.98 Å. Those two atoms are 3.00 Å apart. Its largest moments, in μB, are 0.51 on O and 0.37 on O.", "energy_eV": {"HSE06": -2082.768}, "of_which_Kumagai_Oba_correction_eV": 0.186}, {"method": "HSE06", "charge": 0, "stable_for_fermi_levels_eV": [0.14, 4.98], "net_spin_μB": 0, "structure": "One La lies on an 8-fold site of Zr, with 8 O at 2.31 to 2.59 Å. One H lies between the sites, with 1 O at 0.99 Å. Those two atoms are 3.01 Å apart.", "energy_eV": {"HSE06": -2082.675}, "of_which_Kumagai_Oba_correction_eV": 0, "nearest_atoms": ["La -0.69 -0.66 -1.16", "H 0.69 0.66 1.16", "O 0.57 -0.31 1.07", "O 0.55 2.55 1.45", "Si -0.81 -0.63 2.01", "O -2.98 -0.65 -1.50", "O -0.63 -2.93 -0.72", "O -0.69 1.63 -0.74", "O 2.73 0.57 2.30", "O 1.65 -0.67 -1.44", "O -0.79 0.59 3.06", "O -0.66 -1.95 -3.22", "O -0.66 0.63 -3.22", "O 2.67 1.43 -0.03", "O -1.98 -0.69 0.95", "Si -0.68 2.77 0.38", "Zr 2.82 -0.67 0.37", "Zr 2.69 2.67 1.88"], "next_state_found": {"method": "HSE06", "higher_by_eV": {"HSE06": 0.07}, "net_spin_μB": 0, "structure": "One La lies on an 8-fold site of Zr, with 8 O at 2.26 to 2.48 Å and 1 H at 2.65 Å. One H lies between the sites, with 1 O at 0.99 Å. Those two atoms are 2.65 Å apart."}}, {"method": "HSE06", "charge": -1, "stable_for_fermi_levels_eV": null, "net_spin_μB": 1, "structure": "One La lies on an 8-fold site of Zr, with 8 O at 2.32 to 2.57 Å. One H lies between the sites, with 1 O at 0.98 Å. Those two atoms are 3.02 Å apart. Its largest moments, in μB, are 0.71 on Zr.", "energy_eV": {"HSE06": -2076.67}, "of_which_Kumagai_Oba_correction_eV": 0.042}, {"method": "HSE06", "charge": -2, "stable_for_fermi_levels_eV": [4.98, 6.45], "net_spin_μB": 0, "structure": "One H lies between the sites, with 1 Si at 1.53 Å. One La lies on an 8-fold site of Zr, with 8 O at 2.33 to 2.51 Å, 1 H at 2.43 Å and 1 Si at 2.90 Å. Those two atoms are 2.43 Å apart.", "energy_eV": {"HSE06": -2072.719}, "of_which_Kumagai_Oba_correction_eV": 0.346, "nearest_atoms": ["H 0.67 0.00 -1.01", "La -0.67 0.00 1.01", "Si -0.58 0.00 -1.89", "Si 2.66 0.00 -0.43", "O 1.65 -0.01 0.83", "O 0.49 0.00 -3.17", "O -1.01 1.39 -1.05", "O -1.01 -1.39 -1.05", "O -0.73 2.29 1.46", "O -0.74 -2.29 1.46", "O -3.01 0.00 0.72", "O 2.66 1.22 -1.51", "O 2.66 -1.22 -1.52", "O 0.58 0.00 3.18", "O -2.00 0.00 3.15"], "next_state_found": {"method": "HSE06", "higher_by_eV": {"HSE06": 0.48}, "net_spin_μB": 0, "structure": "One H lies between the sites, with 1 Zr at 1.83 Å and 2 O at 2.11 to 2.12 Å. One La lies on an 8-fold site of Zr, with 8 O at 2.30 to 2.52 Å and 1 H at 2.37 Å. Those two atoms are 2.37 Å apart."}}], "search": {"charges_tried": [-4, -3, -2, -1, 0, 1, 2], "r2SCAN_relaxations_in_the_small_cell": 385, "r2SCAN_relaxations_in_the_main_cell": 26, "HSE06_relaxations": 26}, "host_crystal": {"lattice": "relaxed in r²SCAN", "primitive_cell_Å": ["3.3118 3.3118 2.9941", "-3.3118 -3.3118 2.9941", "3.3118 -3.3118 -2.9941"], "atoms_Å": ["Zr 0.0000 -1.6559 0.7485", "Zr 3.3118 -1.6559 2.2456", "Si 3.3118 -1.6559 -0.7485", "Si 0.0000 -1.6559 3.7426", "O 3.3118 -2.8747 -1.8211", "O 0.0000 -0.4371 4.8152", "O 1.2188 -1.6559 2.6700", "O 2.0930 -1.6559 0.3241", "O 0.0000 -3.7489 1.1729", "O 3.3118 0.4371 1.8211", "O -1.2188 -1.6559 2.6700", "O 4.5306 -1.6559 0.3241"], "static_permittivity_in_r2SCAN_xx_yy_zz": [12.6, 12.6, 11.9], "supercells": {"small": {"atoms": 96, "nearest_image_Å": 11.1}, "main": {"atoms": 180, "nearest_image_Å": 13.8, "matrix": [[-3, -2, -2], [2, 0, -1], [0, -1, 2]], "k_point": [0.23, -0.23, -0.25]}, "large": {"atoms": 360, "nearest_image_Å": 16}}}, "notes_on_the_results": {"notes_with_values_in_HSE06_unless_they_name_another_method": ["In HSE06 the host traps an electron by itself, 0.09 eV from the band's edge, so a further one that a defect holds no more than 0.05 eV deeper isn't counted."]}, "run_times": ["search of many r²SCAN relaxations, four at a time, in the small cell, 10 runs (96 to 97 atoms): 1,085 to 2,012 s each on 16 vCPUs (AMD EPYC, Intel Xeon).", "r²SCAN relaxation, in the main cell, 27 runs: 53 to 479 s each on 8 vCPUs (AMD EPYC, Intel Xeon).", "HSE06 band edges, in the primitive cell (12 atoms): 13 s on 32 vCPUs (AMD EPYC).", "r²SCAN band edges, in the primitive cell, 2 runs (12 atoms): 6 to 14 s each on 32 vCPUs (AMD EPYC).", "HSE06 relaxation, in the main cell, 27 runs: 6 to 39 s each on one H100.", "r²SCAN relaxation, in the large cell, 3 runs: 5 to 7 s each on one H100.", "PBE0 relaxation, in the main cell, 4 runs: 6 to 27 s each on one H100.", "PBE0 band edges, in the primitive cell (12 atoms): 22 s on 32 vCPUs (AMD EPYC)."]}